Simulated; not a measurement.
{"formula": "Cu2AsSe3", "space_group": "Fdd2", "property": "orbital make-up of the electronic states", "method": {"name": "r²SCAN, with Löwdin's projections of the states", "program": "our DFT code", "known_error": "In our tests on 61 crystals, our DFT code and VASP agreed within 0.05 eV on a centre and 1 point on a share nine times in ten, but another choice of orbitals often changes a share by 10 to 60% of itself, and typically moves a centre by 0.1 eV, or by 0.3 for an early metal's d and 0.7 for a metal's p."}, "notes": ["Our DFT code projects the states on free atoms' orbitals, made orthogonal by Löwdin's method, and our own script averages over energy, so counts and shares are approximate.", "A shell's centre is the mean energy of the middle 80% of its filled states, over all its element's atoms, and its marks are the means around their 10% and 90% points. Its count includes its share of the bonds, so a formally empty shell has one too.", "Energies are from the Fermi level, and states are counted down to −12 eV, or −17 for As 4s, As 4p and Se 4p. A shell may have gaps between its marks, so its centre is a mean and needn't be a level. Weight in a distant band can pull a mark far out, and the centre too.", "Densities of states are of both spins, and are converged to about 5%, except beside narrow peaks and in dips. Those at the Fermi level are averaged over about 0.1 eV, so beside a steep edge they take in its tail.", "The rest of the states lies in shells that aren't named, such as most elements' outer s, or in no orbital, as between the atoms. Most metals' empty p shells aren't projected on, so their neighbours' counts and shares take in part of that weight.", "These states are calculated without spin–orbit coupling, which would split Se 4p."], "structure": {"cell": {"a": 7.618, "b": 26.387, "c": 10.652}, "sites": [["Cu", "8a", 0, 0, 0], ["Cu", "8a", 0, 0, 0.4928], ["Cu", "16b", 0.0091, 0.1613, 0.995], ["As", "16b", 0.008, 0.3232, 0.9796], ["Se", "16b", -0.0028, 0.0724, 0.3633], ["Se", "16b", -0.0034, 0.4203, 0.386], ["Se", "16b", 0.0054, 0.2398, 0.8765]], "relaxed_in": "r²SCAN", "starting_structure": "a calculated one from the Alexandria database"}, "values": {"filled_shells": {"Cu 3d": {"electrons_per_atom": 9.7, "centre_eV": -2.35, "lower_mark_eV": -3.9, "upper_mark_eV": -1.1}, "As 4s": {"electrons_per_atom": 1.8, "centre_eV": -10.93, "lower_mark_eV": -15.0, "upper_mark_eV": -3.4}, "As 4p": {"electrons_per_atom": 2.8, "centre_eV": null, "lower_mark_eV": null, "upper_mark_eV": -1.3}, "Se 4p": {"electrons_per_atom": 4.6, "centre_eV": -3.53, "lower_mark_eV": -5.9, "upper_mark_eV": -0.6}}, "states_at_the_fermi_level_per_eV_per_atom": 0.61, "mean_states_per_eV_per_atom_in_ranges_from_the_fermi_level": {"−1.5 to 0 eV": 0.75, "−0.3 to 0 eV": 0.67, "0 to 0.3 eV": 0.5, "0 to 1.5 eV": 0.14}, "shares_at_the_fermi_level_percent": {"Se 4p": 60, "Cu 3d": 28, "As 4p": 5, "As 4s": 4, "the rest": 4}, "states_at_the_fermi_level_per_eV_per_atom_of_its_element": {"Cu 3d": 0.51, "As 4s": 0.15, "As 4p": 0.18, "Se 4p": 0.73}}, "ground_state": {"method": "r²SCAN", "program": "our DFT code", "energy_above_hull_meV_per_atom": 60, "magnetic_order": "none"}, "notes_on_the_results": {"notes": ["Part of As 4p lies far down, among the s bands, which pull its lower mark down to −10.7 eV, and can pull its centre too, which comes out at −4.42 eV, so neither is given as a value.", "Within 1.5 eV of the Fermi level the density of states, per eV and atom and averaged over about 0.1 eV, is highest (1.03) at the lower end of that range. Unaveraged, it is under 0.002, as in a gap or a very light band, from about +0.48 to +1.18 eV."]}, "run_times": {"this_property": ["Our DFT code, r²SCAN single point with density of states (24 atoms, 6×6×6 k-mesh, 11×11×11 k-mesh for the density of states): 9.1 min on 16 vCPUs (Intel Xeon)."]}}